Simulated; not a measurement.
{"formula": "AgIn2SbTe2", "space_group": "Cmc2_1", "property": "point defect", "of": {"defect": "Sb vacancy"}, "method": {"name": "r²SCAN+rVV10 supercell at one k-point, searched from several starting structures in PBEsol, corrected for its size, and set against HSE06's band edges", "program": "VASP 6.6.1, with our DFT code for the band edges and the permittivity, and pydefect 0.10.1 for the correction", "known_error": "Seven anion vacancies' levels were 0.6 eV from measured ones on average; formation energies were 0.5 eV off for Schottky and Frenkel pairs, nearly all in halides, and a like calculation of neutral oxygen vacancies was 0.8 eV off."}, "notes": ["Charges from +3 to −1 were calculated, in a supercell of 48 atoms whose images lie 10.9 Å apart. There, at one mean-value k-point, away from Γ, VASP relaxed nine defect structures with PBEsol, and then, with r²SCAN+rVV10, the best at each charge that the defect held. A relaxation stops, often at its first step in the second functional, once it is predicted to gain under 4 meV more in the first or 8 meV in the second, and that gain is counted. One that runs out of steps may have up to 50 meV left. The size correction (after Kumagai and Oba) uses a static permittivity of 13.1 to 16.0 by axis, from our DFT code's perturbation theory with r²SCAN. That functional gives this crystal a direct gap of only 0.37 eV, so the permittivity is a rough one, from a coarse k-mesh that avoids the points of high symmetry.", "The remaining notes are on the crystal's structure and ground state.", "r²SCAN+rVV10 puts Cu's and Ag's filled d levels too high, so such a compound's gap is typically 0.6 to 1.1 eV too narrow, and can close."], "caution": "Some of these results are doubtful; see the notes after them.", "structure": {"cell": {"a": 13.727, "b": 7.895, "c": 7.571}, "sites": [["Ag", "4a", 0, 0.1789, 0], ["In", "8b", 0.154, 0.3202, 0.4859], ["Sb", "4a", 0, 0.1376, 0.3532], ["Te", "8b", 0.168, 0.3369, 0.8666]], "relaxed_in": "r²SCAN+rVV10", "starting_structure": "a calculated one from the Alexandria database"}, "values": {"host_band_gap_eV": 0.47, "stable_charges": [0, -1], "transition_levels": [{"charges": "0/-1", "above_valence_band_eV": 0.07, "below_conduction_band_eV": 0.4, "kind": "shallow acceptor"}], "formation_energy_with_fermi_level_at_valence_band_top_eV": {"0": 0.93, "-1": 1.0}, "formation_energy_with_fermi_level_in_mid_gap_eV": 0.76, "growth_for_these_energies": {"favours_the_defect": "most", "chemical_potentials_from_elements_at_0_K_eV": {"Sb": 0.0}, "in_equilibrium_with": ["the phases into which the crystal would decompose, in its place", "elemental Sb"]}}, "ground_state": {"method": "r²SCAN+rVV10", "program": "our DFT code", "energy_above_hull_meV_per_atom": 85, "magnetic_order": "none"}, "notes_on_the_results": {"notes": ["Aligned by the mean electrostatic potential, HSE06's valence-band top lies 0.17 eV below r²SCAN+rVV10's, and its conduction-band bottom 0.07 eV above r²SCAN+rVV10's, whose gap is 0.23 eV with the supercell's settings. These values leave out spin–orbit coupling, which narrows the ground state's gap by 0.08 eV. Unless it is said below, a deep level stays put while those edges move, so its depth changes by that edge's shift.", "The level (0/−1) is shallow: no deeper state of its hole was found by a search that began in PBEsol, and a hydrogen-like model with a calculated band mass of 1 free-electron masses binds it by roughly 0.068 eV.", "At a charge of −1, its 2 nearest Ag (at first 2.69 to 2.73 Å away) move about 0.4 Å outwards, and its 2 nearest In (at first 2.75 Å away) move about 0.7 Å inwards.", "These energies put the crystal 85 meV per atom above its competing phases of other formulas, so it is taken as level with them, which narrows the chemical potentials' range or fixes them.", "No growth is in equilibrium with so unstable a crystal. Its own atoms' chemical potentials are on average 0.08 eV higher than those that are used, and one element's may be many times that, which would shift the formation energies, but not the levels."]}, "run_times": {"this_property": ["Our DFT code, r²SCAN single point, 2 runs (12 atoms): 17 s (3×3×3 k-mesh) and 32 s (96 k-points) on 4 vCPUs (AMD EPYC).", "Our DFT code, r²SCAN single point with band energies (12 atoms, 72 k-points, bands at 76 k-points): 24 s on 16 vCPUs (AMD EPYC).", "Our DFT code, r²SCAN single point with band energies, 5 runs (12 atoms, 72 k-points): from 34 s (bands at 7 k-points) to 37 s (bands at 10 k-points) on 4 vCPUs (AMD EPYC), summing to 2.9 min.", "Our DFT code, HSE06 single point with band energies, 2 runs (12 atoms, 36 k-points): 3.8 min (bands at 4 k-points) and 5.8 min (bands at 3 k-points) on 16 vCPUs (Intel Xeon).", "Our DFT code, HSE06 single point (12 atoms, 36 k-points): 4.2 min on 16 vCPUs (Intel Xeon).", "Our DFT code, r²SCAN single point with band energies (12 atoms, 60 k-points, bands at 4 k-points): 22 s on 4 vCPUs (Intel Xeon).", "Our DFT code, r²SCAN DFPT permittivity and Born charges with their ground state (12 atoms, 3×3×3 k-mesh): 3.1 min on 16 vCPUs (AMD EPYC).", "Our DFT code, r²SCAN DFPT Γ-point phonons with their ground state (12 atoms, 3×3×3 k-mesh): 54 min on 16 vCPUs (Intel Xeon).", "pydefect, finite-size charge corrections, 8 runs: 2 to 3 s each on 4 vCPUs, summing to 20 s.", "Its runs, timed or not, include those on the perfect crystal, and any on an element, but not those behind its hull of competing phases."]}}